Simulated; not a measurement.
{"formula": "Cd2(SO4)(OH)2", "space_group": "C2/c", "property": "point defect", "of": {"defect": "N on O's site", "site": ["O", "8f", 0.1093, 0.4248, 0.4058]}, "method": {"name": "HSE06 supercell at one k-point, with the atoms held where r²SCAN left them after a search in PBEsol, and corrected for its size", "program": "VASP 6.6.1, with our DFT code for the band gap and the permittivities, and pydefect 0.10.1 for the correction"}, "notes": ["Charges from +1 to −1 were calculated, in a supercell of 88 atoms whose images lie 10.1 Å apart. There, at one mean-value k-point, away from Γ, VASP relaxed twelve defect structures with PBEsol, and then, with r²SCAN, the best at each charge that the defect held. A relaxation stops, often at its first step in the second functional, once it is predicted to gain under 4 meV more in the first or 8 meV in the second, and that gain is counted. One that runs out of steps may have up to 50 meV left. The size correction (after Kumagai and Oba) uses a static permittivity of 7.0 to 8.1 by axis. Of three sites it is on the one that is lowest at a charge of −1, by 0.05 and 0.26 eV in PBEsol. Its other charges were started only there, and on another site its levels may differ.", "Each charge's spin was chosen at a k-point that splits degenerate levels, and in PBEsol unless another came close there, so a higher one may be the true one. Only the nearest neighbours are listed, so longer bonds may be left out.", "The remaining notes are on the crystal's structure and ground state.", "The gap in r²SCAN is typically 20 to 30% too narrow, by our tests."], "caution": "Some of these results are doubtful; see the notes after them.", "structure": {"cell": {"a": 11.602, "b": 7.753, "c": 6.485, "beta": 116.74}, "sites": [["Cd", "8f", 0.2487, 0.0974, 0.1866], ["H", "8f", 0.0904, 0.1398, 0.6931], ["S", "4e", 0, 0.3132, 0.25], ["O", "8f", 0.0417, 0.2056, 0.108], ["O", "8f", 0.1093, 0.4248, 0.4058], ["O", "8f", 0.1816, 0.1335, 0.7995]], "relaxed_in": "r²SCAN", "starting_structure": "a calculated one from the Materials Project"}, "values": {"host_band_gap_eV": 4.57, "stable_charges": [1, 0, -1], "transition_levels": [{"charges": "+1/0", "above_valence_band_eV": 0.77, "below_conduction_band_eV": 3.8}, {"charges": "0/-1", "above_valence_band_eV": 2.34, "below_conduction_band_eV": 2.24}]}, "ground_state": {"method": "r²SCAN", "program": "our DFT code", "energy_above_hull_meV_per_atom": 0, "magnetic_order": "none"}, "notes_on_the_results": {"notes": ["VASP then ran HSE06 on three of the defect's structures and on the perfect cell, with the atoms held. Those are the states that were stable in r²SCAN or might become so, and the hybrid hasn't tested any other charge. The valence-band top is the perfect cell's highest level, moved by r²SCAN's step from its k-point to the true top, and the gap of 4.6 eV is HSE06's by our DFT code.", "As the Fermi level rises through the gap, the defect's charge goes from +1 to 0, then −1. (+1/0) lies 0.77 eV above the valence-band top and 3.80 eV below the conduction-band bottom. (0/−1) lies 2.34 eV above the valence-band top and 2.24 eV below the conduction-band bottom.", "Counting from the valence-band top, the study from r²SCAN's energies, in the same gap, has (+1/0) at 0.97 eV; (0/−1) at 2.33 eV.", "At a charge of −1, it has 1 S at 1.49 Å, where O had 1 S at 1.49 Å. At a charge of 0, with one unpaired electron and 75% of the atoms' spin on one N, it has 1 S at 1.58 Å, where O had 1 S at 1.49 Å. At a charge of +1, with two unpaired electrons and 67% of the atoms' spin on one N, it has 1 S at 1.63 Å, where O had 1 S at 1.49 Å.", "At a charge of +1, HSE06 leaves a force of 1.2 eV/Å, net of any in the perfect cell, on an atom, so that state might gain up to some tenths of an eV by relaxing.", "HSE06 often makes so wide a gap too narrow, by a few tenths of an eV or, in the widest, by over 2 eV, so levels may lie further from one edge or both than is given, and one just inside the true gap may be missed."], "on_the_method": {"known_error": "Only two deep acceptors' levels were checked, which were 0.06 and 0.13 eV deeper than measured."}}, "run_times": {"this_property": ["Our DFT code, r²SCAN single point (22 atoms, 36 k-points): 15 s on 4 vCPUs (Intel Xeon).", "Our DFT code, HSE06 single point with band energies (22 atoms, 3×3×3 k-mesh, bands at 1 k-point): 52 s on 16 vCPUs (AMD EPYC).", "Our DFT code, r²SCAN single point with band energies (22 atoms, 75 k-points, bands at 4 k-points): 21 s on 4 vCPUs (Intel Xeon).", "Our DFT code, r²SCAN DFPT Γ-point phonons, permittivity and Born charges with their ground state (22 atoms, 36 k-points, further k-points of its own for the field's response): 46 s on 16 vCPUs (AMD EPYC).", "pydefect, finite-size charge corrections, 13 runs: 2 to 3 s each on 4 vCPUs, summing to 32 s.", "Its runs, timed or not, include those on the perfect crystal, and the semilocal search for the defect's structures."]}}